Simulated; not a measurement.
{"material": "VAu₂ on CdZnTe₂(001)", "family": "metallic compounds on III–V and II–VI semiconductors", "design": {"semiconductor": "CdZnTe2", "face": "(001)", "contact": "VAu2"}, "name": "VAu₂ on CdZnTe₂(001)", "semiconductor": "CdZnTe2", "semiconductor_face": "(001)", "contact": "VAu2", "contact_structure": "relaxed from COD 1510476", "contact_space_group": "Cmcm", "spin": "none, so any magnetic order is left out", "terminating_element": null, "segregated_element": null, "method": "Periodic cells of alternating semiconductor and contact, each with two interfaces and its own orientation of the contact, which takes the strain. The learned potential PET-MAD chose each cell's endings and arrangement. Our DFT code then relaxed all but the semiconductor's middle in r²SCAN (PAW, 480 eV). A barrier joins r²SCAN's Fermi level to the bulk's HSE06 band edges through the electrostatic potential in that middle, with spin–orbit coupling in the valence edge. It and the interface energy are means of the cell's two interfaces. The interface energy is against the bulk semiconductor and the strained contact, whose strain energy is the learned potential's, at the chemical potentials given, and against the pure element for any added atoms. A relaxation has settled once its forces are under 0.12 eV/Å and the next step promises under 0.03 eV, or once they are under 0.35 eV/Å and two steps have gained under 0.03 eV.", "check_against_measurements": {"summary": "This method failed its comparison with measurements on such contacts. Against 47 published barriers of cleanly laid contacts on III–V crystals, nearly all pure metals and two on an antimony-covered face, it was 0.30 eV off (root mean square), and 0.19 eV too low on average. The difference between two contacts on one crystal was 0.22 eV off, which is worse than the 0.17 eV of predicting none, though the difference between two semiconductors under one metal did beat that. These compounds, the ordered alloys and interface energies are unchecked. So these values are this method's, and aren't known to be a real contact's.", "properties": {}}, "notes": ["every interface is clean and at 0 K; the search lets the outer 3 to 4 Å of each crystal mix, which for a reactive metal can take up most or all of the contact, as that may be only 11 Å thick", "the search is short and can miss the lowest arrangement, and the barriers have no image lowering or band bending", "the k-mesh is shifted to leave out the zone's centre, so states at a band's very edge aren't sampled; a negative barrier means that the Fermi level lies in the band, and its size is rough", "VASP supplied the band edges' small steps from the k-mesh to the true extrema, and the spin–orbit shift", "CdZnTe₂ is an ordered crystal, which stands for the alloy with equal parts", "a parent compound's calculated gap is 0.2 to 0.4 eV too narrow, so this crystal's is probably narrower than the real alloy's", "the comparison with measurements above has no II–VI crystal; in a separate one, electron barriers on ZnS, ZnTe and CdTe were nearly 0.4 eV too low"], "caution": "Some of these results are doubtful; see the notes after them.", "electron_barrier_eV": 0.65, "hole_barrier_eV": 0.83, "hse06_band_gap_eV": 1.48, "interface_energy_J_per_m2": 0.65, "values_are": "means over the cells", "cells_without_a_result": 0, "barrier_standard_error_eV": 0.09, "barrier_standard_error_is": "from these cells' scatter", "chemical_potentials_against_the_elements_eV": {"Cd": -0.75, "Zn": -0.75, "Te": -0.36, "V": 0.02, "Au": 0.02}, "cells": [{"contact_face": "(111)", "contact_strains_percent": [4.7, -6.3], "area_angstrom2": 59.9, "formula": "Au34Cd10Te24V12Zn12", "electron_barrier_eV": 0.84, "hole_barrier_eV": 0.64, "interface_energy_J_per_m2": 0.55, "k_mesh": [4, 4, 1], "largest_force_eV_per_angstrom": 0.056, "relaxation_settled": true, "thickest_mixed_layer_angstrom": 0.7, "contact_atoms": 46, "contact_atoms_over_3.6_angstrom_from_the_semiconductors": 31, "structure_from_the_learned_potential": {"lattice_angstrom": [[4.468, 4.468, 0.0], [-8.936, 4.468, 0.0], [0.179, -2.96, 38.009]], "species": ["Au", "Au", "V", "V", "V", "V", "Au", "Au", "Au", "Au", "Au", "Au", "Au", "Au", "Cd", "Au", "Te", "Te", "Te", "Zn", "Zn", "Zn", "Te", "Te", "Te", "Cd", "Cd", "Cd", "Te", "Te", "Te", "Zn", "Zn", "Zn", "Te", "Te", "Te", "Cd", "Cd", "Cd", "Te", "Te", "Te", "Zn", "Zn", "Zn", "Te", "Te", "Te", "Cd", "Cd", "Cd", "Te", "Te", "Te", "Zn", "Zn", "Zn", "Te", "Te", "Te", "Au", "Au", "Au", "Au", "Au", "Au", "Au", "Au", "Au", "V", "V", "V", "V", "Au", "Au", "Au", "Au", "Au", "Au", "Au", "Au", "V", "V", "V", "V", "Au", "Au", "Au", "Au", "Au", "Au"], "cartesian_positions_angstrom": [[1.062, 3.471, -16.01], [-5.627, 3.5, -15.982], [-4.007, 7.871, -15.174], [-1.759, 3.311, -15.019], [-5.741, 6.26, -14.99], [-3.462, 1.762, -14.873], [0.326, 1.601, -14.112], [-1.793, 6.063, -14.071], [2.686, 4.243, -13.825], [-3.959, 4.183, -13.773], [-6.681, 4.313, -13.241], [-0.011, 4.283, -13.1], [-4.389, 6.826, -12.78], [-2.233, 2.307, -12.481], [1.934, 2.3, -11.832], [-2.127, 6.653, -11.223], [-4.166, 2.21, -10.294], [-0.304, 2.248, -10.224], [-4.575, 6.673, -10.0], [0.0, 4.484, -8.763], [-4.425, 4.325, -8.678], [-0.034, 0.074, -8.665], [-6.701, 4.462, -7.263], [2.197, 4.462, -7.229], [-2.201, 4.48, -7.234], [-2.234, 6.702, -5.514], [-6.702, 6.702, -5.514], [-2.234, 2.234, -5.514], [-4.468, 2.234, -3.791], [-4.468, 6.702, -3.791], [0.0, 2.234, -3.791], [-4.468, 4.468, -2.326], [0.0, 0.0, -2.326], [0.0, 4.468, -2.326], [-6.702, 4.468, -0.862], [2.234, 4.468, -0.862], [-2.234, 4.468, -0.862], [-2.234, 6.702, 0.862], [-6.702, 6.702, 0.862], [-2.234, 2.234, 0.862], [-4.468, 2.234, 2.586], [-4.468, 6.702, 2.586], [0.0, 2.234, 2.586], [-4.468, 4.468, 4.05], [0.0, 0.0, 4.05], [0.0, 4.468, 4.05], [-6.702, 4.468, 5.514], [2.234, 4.468, 5.514], [-2.234, 4.468, 5.514], [-2.212, 6.699, 7.242], [-6.668, 6.702, 7.238], [-2.258, 2.236, 7.24], [0.003, 2.251, 8.919], [-4.442, 6.743, 8.969], [-0.0, 6.624, 9.003], [-4.472, 4.459, 10.321], [-0.045, 0.077, 10.437], [0.1, 4.377, 10.511], [-6.673, 4.652, 11.799], [-2.271, 4.292, 11.847], [2.305, 4.434, 12.034], [-2.534, 6.722, 13.086], [-2.818, 2.278, 13.784], [-5.523, 6.755, 13.846], [-0.69, 4.804, 14.418], [-7.507, 4.651, 14.517], [-3.519, 4.828, 14.922], [3.193, 4.818, 15.101], [0.977, 2.915, 15.339], [-5.478, 2.956, 15.412], [-4.049, 7.168, 16.148], [-1.759, 2.786, 16.216], [0.989, 5.696, 16.327], [-5.676, 5.646, 16.338], [-1.873, 5.488, 17.2], [0.419, 1.008, 17.222], [-3.984, 3.577, 17.7], [2.655, 3.539, 17.646], [-0.028, 3.66, 18.317], [-6.727, 3.644, 18.282], [-2.166, 1.716, 18.701], [-4.433, 6.232, 18.695], [-0.555, 6.042, 19.528], [-7.282, 6.048, 19.537], [-2.259, 4.458, 19.714], [-4.525, 8.933, 19.695], [-5.136, 4.299, 20.528], [1.558, 4.322, 20.614], [-2.813, 6.833, 20.941], [-0.581, 2.355, 21.006], [-3.286, 2.518, 21.611], [-5.536, 6.967, 21.569]]}, "structure_relaxed_in_r2scan": {"lattice_angstrom": [[4.468, 4.468, 0.0], [-8.936, 4.468, 0.0], [0.247, -2.961, 37.929]], "species": ["Au", "Au", "V", "V", "V", "V", "Au", "Au", "Au", "Au", "Au", "Au", "Au", "Au", "Cd", "Au", "Te", "Te", "Te", "Zn", "Zn", "Zn", "Te", "Te", "Te", "Cd", "Cd", "Cd", "Te", "Te", "Te", "Zn", "Zn", "Zn", "Te", "Te", "Te", "Cd", "Cd", "Cd", "Te", "Te", "Te", "Zn", "Zn", "Zn", "Te", "Te", "Te", "Cd", "Cd", "Cd", "Te", "Te", "Te", "Zn", "Zn", "Zn", "Te", "Te", "Te", "Au", "Au", "Au", "Au", "Au", "Au", "Au", "Au", "Au", "V", "V", "V", "V", "Au", "Au", "Au", "Au", "Au", "Au", "Au", "Au", "V", "V", "V", "V", "Au", "Au", "Au", "Au", "Au", "Au"], "cartesian_positions_angstrom": [[1.042, 3.457, -15.984], [-5.67, 3.47, -15.956], [-4.046, 7.772, -15.165], [-1.756, 3.244, -15.062], [-5.713, 6.245, -15.003], [-3.436, 1.749, -14.901], [0.326, 1.559, -14.117], [-1.832, 6.023, -14.065], [2.68, 4.231, -13.804], [-3.961, 4.17, -13.797], [-6.684, 4.258, -13.234], [-0.021, 4.254, -13.138], [-4.381, 6.812, -12.75], [-2.213, 2.302, -12.532], [1.94, 2.22, -11.836], [-2.135, 6.695, -11.153], [-4.17, 2.228, -10.292], [-0.29, 2.299, -10.219], [-4.584, 6.698, -9.978], [0.01, 4.517, -8.763], [-4.406, 4.33, -8.687], [-0.018, 0.118, -8.683], [-6.688, 4.468, -7.266], [2.214, 4.468, -7.229], [-2.19, 4.484, -7.227], [-2.234, 6.702, -5.514], [-6.702, 6.702, -5.514], [-2.234, 2.234, -5.514], [-4.468, 2.234, -3.791], [-4.468, 6.702, -3.791], [0.0, 2.234, -3.791], [-4.468, 4.468, -2.326], [0.0, 0.0, -2.326], [0.0, 4.468, -2.326], [-6.702, 4.468, -0.862], [2.234, 4.468, -0.862], [-2.234, 4.468, -0.862], [-2.234, 6.702, 0.862], [-6.702, 6.702, 0.862], [-2.234, 2.234, 0.862], [-4.468, 2.234, 2.586], [-4.468, 6.702, 2.586], [0.0, 2.234, 2.586], [-4.468, 4.468, 4.05], [0.0, 0.0, 4.05], [0.0, 4.468, 4.05], [-6.702, 4.468, 5.514], [2.234, 4.468, 5.514], [-2.234, 4.468, 5.514], [-2.237, 6.698, 7.246], [-6.684, 6.701, 7.236], [-2.259, 2.237, 7.239], [-0.003, 2.266, 8.929], [-4.468, 6.746, 8.979], [-0.009, 6.64, 8.994], [-4.491, 4.456, 10.334], [-0.07, 0.091, 10.443], [0.105, 4.407, 10.52], [-6.704, 4.618, 11.807], [-2.278, 4.337, 11.847], [2.298, 4.466, 12.043], [-2.674, 6.706, 13.141], [-2.78, 2.329, 13.799], [-5.568, 6.79, 13.879], [-0.74, 4.767, 14.4], [-7.509, 4.696, 14.489], [-3.531, 4.813, 15.023], [3.194, 4.825, 15.102], [0.966, 2.946, 15.363], [-5.528, 2.939, 15.379], [-4.089, 7.188, 16.184], [-1.798, 2.783, 16.253], [0.958, 5.712, 16.319], [-5.708, 5.64, 16.36], [-1.843, 5.488, 17.219], [0.413, 1.009, 17.22], [-4.011, 3.55, 17.699], [2.667, 3.522, 17.668], [-0.024, 3.66, 18.293], [-6.736, 3.645, 18.252], [-2.169, 1.703, 18.671], [-4.405, 6.208, 18.672], [-0.534, 6.036, 19.53], [-7.268, 6.043, 19.509], [-2.24, 4.429, 19.679], [-4.507, 8.904, 19.668], [-5.107, 4.264, 20.464], [1.606, 4.277, 20.545], [-2.782, 6.806, 20.9], [-0.541, 2.331, 20.947], [-3.236, 2.479, 21.493], [-5.489, 6.911, 21.488]]}}, {"contact_face": "(310)", "contact_strains_percent": [5.8, -3.8], "area_angstrom2": 79.8, "formula": "Au43Cd17Te38V21Zn16", "electron_barrier_eV": 0.73, "hole_barrier_eV": 0.75, "interface_energy_J_per_m2": 0.71, "k_mesh": [4, 4, 1], "largest_force_eV_per_angstrom": 0.101, "relaxation_settled": true, "thickest_mixed_layer_angstrom": 0.0, "contact_atoms": 64, "contact_atoms_over_3.6_angstrom_from_the_semiconductors": 44, "structure_from_the_learned_potential": {"lattice_angstrom": [[8.936, 0.0, 0.0], [0.0, 8.936, 0.0], [-0.176, -2.085, 41.763]], "species": ["V", "V", "Au", "Au", "Au", "Au", "Au", "Au", "V", "V", "V", "V", "Au", "Au", "Au", "Au", "Au", "Au", "V", "V", "Au", "Au", "Te", "Te", "Te", "Te", "Te", "Te", "Cd", "Cd", "Cd", "Cd", "Te", "Te", "Te", "Te", "Zn", "Zn", "Zn", "Zn", "Te", "Te", "Te", "Te", "Cd", "Cd", "Cd", "Cd", "Te", "Te", "Te", "Te", "Zn", "Zn", "Zn", "Zn", "Te", "Te", "Te", "Te", "Cd", "Cd", "Cd", "Cd", "Te", "Te", "Te", "Te", "Zn", "Zn", "Zn", "Zn", "Te", "Te", "Te", "Te", "Cd", "Cd", "Cd", "Cd", "Te", "Te", "Te", "Te", "Zn", "Zn", "Zn", "Zn", "Te", "Te", "Te", "Te", "Cd", "Au", "Au", "Au", "Au", "Au", "Au", "Au", "Au", "V", "V", "Au", "Au", "Au", "V", "V", "V", "Au", "Au", "Au", "Au", "V", "V", "V", "V", "Au", "Au", "Au", "Au", "Au", "Au", "Au", "Au", "V", "V", "V", "V", "Au", "Au", "Au", "Au", "Au", "Au"], "cartesian_positions_angstrom": [[8.906, 2.162, -19.366], [8.905, 6.633, -19.363], [6.13, 6.62, -19.371], [6.131, 2.159, -19.371], [1.443, 4.397, -18.541], [1.44, 8.865, -18.532], [4.496, 8.854, -18.562], [4.503, 4.385, -18.565], [7.595, 8.861, -18.564], [7.597, 4.394, -18.565], [4.325, 6.612, -17.099], [4.323, 2.145, -17.1], [7.559, 2.159, -16.98], [7.557, 6.631, -16.978], [1.616, 6.634, -16.817], [1.616, 2.168, -16.817], [5.965, 4.405, -16.141], [5.963, 8.874, -16.142], [3.131, 8.869, -16.146], [3.133, 4.402, -16.149], [0.028, 4.395, -15.957], [0.03, 8.862, -15.944], [4.473, 2.268, -14.64], [4.472, 6.733, -14.639], [1.857, 0.029, -13.754], [1.853, 4.497, -13.758], [7.235, 8.943, -13.49], [7.238, 4.475, -13.49], [2.086, 2.274, -11.945], [2.086, 6.738, -11.944], [6.761, 2.245, -11.864], [6.761, 6.712, -11.864], [4.407, 2.234, -10.278], [4.406, 6.701, -10.277], [8.944, 2.232, -10.056], [0.008, 6.7, -10.056], [4.44, -0.002, -8.776], [4.44, 4.465, -8.775], [0.011, 8.932, -8.623], [0.011, 4.464, -8.623], [6.658, 8.936, -7.259], [6.658, 4.469, -7.259], [2.262, 0.0, -7.224], [2.262, 4.468, -7.224], [6.702, 6.702, -5.514], [6.702, 2.234, -5.514], [2.234, 6.702, -5.514], [2.234, 2.234, -5.514], [8.936, 6.702, -3.791], [0.0, 2.234, -3.791], [4.468, 6.702, -3.791], [4.468, 2.234, -3.791], [0.0, 0.0, -2.326], [0.0, 4.468, -2.326], [4.468, 0.0, -2.326], [4.468, 4.468, -2.326], [6.702, 8.936, -0.862], [6.702, 4.468, -0.862], [2.234, 0.0, -0.862], [2.234, 4.468, -0.862], [6.702, 6.702, 0.862], [6.702, 2.234, 0.862], [2.234, 6.702, 0.862], [2.234, 2.234, 0.862], [8.936, 6.702, 2.586], [0.0, 2.234, 2.586], [4.468, 6.702, 2.586], [4.468, 2.234, 2.586], [0.0, 0.0, 4.05], [0.0, 4.468, 4.05], [4.468, 0.0, 4.05], [4.468, 4.468, 4.05], [6.702, 8.936, 5.514], [6.702, 4.468, 5.514], [2.234, 0.0, 5.514], [2.234, 4.468, 5.514], [6.668, 6.704, 7.223], [6.655, 2.234, 7.238], [2.297, 6.707, 7.241], [2.272, 2.228, 7.245], [8.938, 6.704, 8.869], [8.925, 2.202, 8.898], [4.494, 6.713, 9.035], [4.466, 2.211, 9.058], [0.014, 4.465, 10.267], [8.917, 8.904, 10.34], [4.521, 4.466, 10.498], [4.545, 8.924, 10.57], [2.159, 4.558, 11.851], [6.825, 4.447, 11.857], [2.155, 8.878, 11.874], [6.826, 8.874, 12.009], [1.189, 2.266, 13.3], [1.352, 6.715, 13.368], [4.188, 2.319, 13.518], [7.333, 2.26, 13.456], [7.146, 6.582, 13.515], [4.636, 4.704, 14.873], [4.487, 8.863, 14.923], [1.115, 8.85, 15.06], [1.106, 4.618, 15.086], [7.257, 8.906, 15.144], [7.342, 4.412, 15.266], [3.016, 6.727, 15.694], [2.58, 2.272, 15.768], [5.815, 2.255, 15.818], [8.459, 6.775, 15.883], [6.016, 6.779, 16.005], [8.619, 2.208, 15.949], [2.809, 0.048, 17.457], [2.823, 4.53, 17.442], [5.82, 0.028, 17.59], [5.822, 4.57, 17.585], [8.573, 0.133, 17.306], [8.595, 4.485, 17.342], [7.338, 2.314, 18.057], [7.31, 6.781, 18.122], [1.163, 2.311, 18.267], [1.112, 6.769, 18.118], [4.274, 2.298, 18.346], [4.263, 6.764, 18.372], [7.385, 0.084, 19.87], [7.38, 4.536, 19.873], [1.417, 0.046, 19.919], [1.424, 4.572, 19.924], [4.21, 0.064, 19.974], [4.212, 4.541, 19.978], [2.899, 2.309, 20.707], [2.89, 6.776, 20.746], [5.719, 2.303, 20.702], [5.728, 6.773, 20.723], [8.78, 2.311, 20.806], [8.781, 6.776, 20.799], [2.82, 0.078, 22.301], [2.824, 4.534, 22.305]]}, "structure_relaxed_in_r2scan": {"lattice_angstrom": [[8.936, 0.0, 0.0], [0.0, 8.936, 0.0], [-0.332, -2.072, 41.73]], "species": ["V", "V", "Au", "Au", "Au", "Au", "Au", "Au", "V", "V", "V", "V", "Au", "Au", "Au", "Au", "Au", "Au", "V", "V", "Au", "Au", "Te", "Te", "Te", "Te", "Te", "Te", "Cd", "Cd", "Cd", "Cd", "Te", "Te", "Te", "Te", "Zn", "Zn", "Zn", "Zn", "Te", "Te", "Te", "Te", "Cd", "Cd", "Cd", "Cd", "Te", "Te", "Te", "Te", "Zn", "Zn", "Zn", "Zn", "Te", "Te", "Te", "Te", "Cd", "Cd", "Cd", "Cd", "Te", "Te", "Te", "Te", "Zn", "Zn", "Zn", "Zn", "Te", "Te", "Te", "Te", "Cd", "Cd", "Cd", "Cd", "Te", "Te", "Te", "Te", "Zn", "Zn", "Zn", "Zn", "Te", "Te", "Te", "Te", "Cd", "Au", "Au", "Au", "Au", "Au", "Au", "Au", "Au", "V", "V", "Au", "Au", "Au", "V", "V", "V", "Au", "Au", "Au", "Au", "V", "V", "V", "V", "Au", "Au", "Au", "Au", "Au", "Au", "Au", "Au", "V", "V", "V", "V", "Au", "Au", "Au", "Au", "Au", "Au"], "cartesian_positions_angstrom": [[8.989, 2.118, -19.368], [8.991, 6.584, -19.37], [6.173, 6.579, -19.38], [6.173, 2.112, -19.376], [1.47, 4.367, -18.502], [1.468, 8.836, -18.505], [4.524, 8.79, -18.575], [4.515, 4.322, -18.591], [7.624, 8.823, -18.579], [7.618, 4.357, -18.602], [4.364, 6.524, -17.119], [4.36, 2.063, -17.12], [7.648, 2.119, -17.0], [7.646, 6.585, -17.001], [1.643, 6.617, -16.845], [1.644, 2.147, -16.842], [6.03, 4.359, -16.205], [6.017, 8.83, -16.179], [3.179, 8.855, -16.117], [3.186, 4.395, -16.121], [0.062, 4.366, -15.917], [0.063, 8.834, -15.913], [4.396, 2.44, -14.653], [4.383, 6.89, -14.651], [1.833, 0.159, -13.75], [1.827, 4.625, -13.754], [7.189, 8.913, -13.535], [7.188, 4.444, -13.531], [2.03, 2.413, -11.945], [2.027, 6.879, -11.946], [6.756, 2.217, -11.88], [6.753, 6.682, -11.882], [4.387, 2.245, -10.304], [4.386, 6.713, -10.306], [8.911, 2.235, -10.046], [-0.027, 6.705, -10.048], [4.429, 0.007, -8.799], [4.429, 4.476, -8.799], [-0.007, 8.934, -8.61], [-0.008, 4.467, -8.612], [6.637, 8.941, -7.253], [6.636, 4.472, -7.253], [2.258, 0.001, -7.226], [2.257, 4.468, -7.227], [6.702, 6.702, -5.514], [6.702, 2.234, -5.514], [2.234, 6.702, -5.514], [2.234, 2.234, -5.514], [8.936, 6.702, -3.791], [0.0, 2.234, -3.791], [4.468, 6.702, -3.791], [4.468, 2.234, -3.791], [0.0, 0.0, -2.326], [0.0, 4.468, -2.326], [4.468, 0.0, -2.326], [4.468, 4.468, -2.326], [6.702, 8.936, -0.862], [6.702, 4.468, -0.862], [2.234, 0.0, -0.862], [2.234, 4.468, -0.862], [6.702, 6.702, 0.862], [6.702, 2.234, 0.862], [2.234, 6.702, 0.862], [2.234, 2.234, 0.862], [8.936, 6.702, 2.586], [0.0, 2.234, 2.586], [4.468, 6.702, 2.586], [4.468, 2.234, 2.586], [0.0, 0.0, 4.05], [0.0, 4.468, 4.05], [4.468, 0.0, 4.05], [4.468, 4.468, 4.05], [6.702, 8.936, 5.514], [6.702, 4.468, 5.514], [2.234, 0.0, 5.514], [2.234, 4.468, 5.514], [6.704, 6.702, 7.227], [6.703, 2.235, 7.239], [2.33, 6.702, 7.235], [2.296, 2.234, 7.254], [8.984, 6.714, 8.871], [8.963, 2.246, 8.921], [4.528, 6.713, 9.023], [4.516, 2.245, 9.035], [0.088, 4.509, 10.335], [9.005, 8.92, 10.339], [4.594, 4.48, 10.52], [4.578, 8.946, 10.522], [2.265, 4.521, 11.879], [6.888, 4.546, 11.923], [2.247, 8.925, 11.87], [6.868, 8.907, 11.927], [1.121, 2.26, 13.293], [1.564, 6.73, 13.345], [4.214, 2.288, 13.507], [7.247, 2.269, 13.432], [7.128, 6.724, 13.587], [4.481, 4.689, 15.009], [4.455, 8.814, 15.011], [1.088, 8.886, 15.058], [1.077, 4.588, 15.054], [7.224, 9.024, 15.134], [7.235, 4.454, 15.163], [2.879, 6.741, 15.814], [2.559, 2.275, 15.763], [5.784, 2.275, 15.83], [8.562, 6.755, 15.875], [6.245, 6.732, 16.126], [8.558, 2.236, 15.939], [2.787, 0.05, 17.529], [2.785, 4.499, 17.523], [5.774, 0.004, 17.57], [5.773, 4.54, 17.581], [8.458, -0.029, 17.284], [8.456, 4.568, 17.267], [7.34, 2.278, 17.998], [7.252, 6.745, 18.318], [1.094, 2.277, 18.243], [1.081, 6.739, 18.221], [4.254, 2.276, 18.383], [4.259, 6.742, 18.408], [7.322, 0.085, 19.856], [7.333, 4.471, 19.856], [1.343, 0.028, 19.926], [1.347, 4.519, 19.929], [4.179, 0.048, 19.996], [4.178, 4.518, 20.0], [2.785, 2.264, 20.721], [2.781, 6.733, 20.758], [5.674, 2.278, 20.718], [5.686, 6.745, 20.738], [8.714, 2.275, 20.793], [8.671, 6.746, 20.804], [2.721, 0.033, 22.29], [2.722, 4.498, 22.292]]}}, {"contact_face": "(010)", "contact_strains_percent": [6.3, -3.8], "area_angstrom2": 79.8, "formula": "Au43Cd12Te34V20Zn16", "electron_barrier_eV": 0.43, "hole_barrier_eV": 1.05, "interface_energy_J_per_m2": 0.75, "rough_electron_barriers_at_the_semiconductors_upper_and_lower_faces_from_the_field_in_its_middle_eV": [0.34, 0.52], "k_mesh": [4, 4, 1], "largest_force_eV_per_angstrom": 0.101, "relaxation_settled": true, "thickest_mixed_layer_angstrom": 0.6, "contact_atoms": 63, "contact_atoms_over_3.6_angstrom_from_the_semiconductors": 42, "structure_from_the_learned_potential": {"lattice_angstrom": [[8.936, 0.0, 0.0], [0.0, 8.936, 0.0], [1.529, 1.095, 37.888]], "species": ["Au", "Au", "Au", "Au", "Au", "Au", "Au", "V", "Au", "V", "Au", "V", "Au", "Au", "Au", "V", "Au", "Au", "Au", "Te", "Te", "Te", "Te", "Zn", "Zn", "Zn", "Zn", "Te", "Te", "Te", "Te", "Cd", "Cd", "Cd", "Cd", "Te", "Te", "Te", "Te", "Zn", "Zn", "Zn", "Zn", "Te", "Te", "Te", "Te", "Cd", "Cd", "Cd", "Cd", "Te", "Te", "Te", "Te", "Zn", "Zn", "Zn", "Zn", "Te", "Te", "Te", "Te", "Cd", "Cd", "Cd", "Cd", "Te", "Te", "Te", "Te", "Zn", "Zn", "Zn", "Zn", "Te", "Te", "Te", "Te", "Au", "Au", "Au", "Au", "Te", "Te", "V", "V", "V", "V", "Au", "Au", "Au", "Au", "Au", "Au", "Au", "Au", "V", "V", "V", "V", "Au", "Au", "Au", "Au", "Au", "Au", "Au", "Au", "V", "V", "V", "V", "Au", "Au", "Au", "Au", "Au", "Au", "Au", "Au", "V", "V", "V", "V"], "cartesian_positions_angstrom": [[8.827, 6.581, -14.902], [5.953, 6.626, -14.828], [5.953, 2.106, -14.811], [8.775, 2.123, -14.605], [1.551, 4.301, -14.141], [4.368, 4.275, -14.179], [1.519, 8.852, -14.129], [7.312, 4.453, -14.05], [4.372, -0.04, -14.076], [7.452, 8.757, -13.86], [4.134, 6.536, -12.601], [7.523, 6.456, -12.567], [1.409, 6.641, -12.465], [2.111, 2.02, -12.381], [6.979, 1.994, -12.244], [8.71, 8.908, -12.089], [8.82, 4.156, -11.9], [5.891, 4.469, -11.745], [5.987, 8.457, -11.564], [4.306, 2.316, -10.522], [8.713, 6.768, -10.127], [0.302, 2.012, -10.124], [4.215, 6.772, -9.955], [4.501, 0.243, -8.838], [4.488, 4.363, -8.774], [8.949, 4.344, -8.714], [8.938, 8.892, -8.47], [6.636, 8.962, -7.235], [6.705, 4.439, -7.296], [2.301, 0.008, -7.217], [2.242, 4.46, -7.27], [6.702, 6.702, -5.514], [6.702, 2.234, -5.514], [2.234, 6.702, -5.514], [2.234, 2.234, -5.514], [8.936, 6.702, -3.791], [0.0, 2.234, -3.791], [4.468, 6.702, -3.791], [4.468, 2.234, -3.791], [0.0, 0.0, -2.326], [0.0, 4.468, -2.326], [4.468, 0.0, -2.326], [4.468, 4.468, -2.326], [6.702, 8.936, -0.862], [6.702, 4.468, -0.862], [2.234, 0.0, -0.862], [2.234, 4.468, -0.862], [6.702, 6.702, 0.862], [6.702, 2.234, 0.862], [2.234, 6.702, 0.862], [2.234, 2.234, 0.862], [8.936, 6.702, 2.586], [0.0, 2.234, 2.586], [4.468, 6.702, 2.586], [4.468, 2.234, 2.586], [0.0, 0.0, 4.05], [0.0, 4.468, 4.05], [4.468, 0.0, 4.05], [4.468, 4.468, 4.05], [6.702, 8.936, 5.514], [6.702, 4.468, 5.514], [2.234, 0.0, 5.514], [2.234, 4.468, 5.514], [6.625, 6.702, 7.222], [6.626, 2.235, 7.222], [2.325, 6.702, 7.223], [2.326, 2.234, 7.223], [8.94, 6.69, 8.802], [8.941, 2.222, 8.802], [4.473, 6.675, 9.116], [4.474, 2.207, 9.117], [0.003, 4.453, 10.193], [8.939, 8.92, 10.193], [4.472, 4.434, 10.613], [4.472, 8.902, 10.612], [6.914, 4.475, 11.874], [2.03, 0.013, 11.872], [2.03, 4.482, 11.872], [6.914, 0.007, 11.874], [7.478, 6.714, 13.49], [7.477, 2.245, 13.49], [1.454, 2.249, 13.482], [1.455, 6.718, 13.484], [4.473, 1.384, 14.12], [4.473, 5.852, 14.121], [8.936, 0.002, 14.12], [0.001, 4.47, 14.119], [8.94, 7.654, 15.682], [0.005, 3.188, 15.678], [5.912, 3.242, 15.784], [5.916, 7.707, 15.786], [3.033, 7.71, 15.776], [3.032, 3.24, 15.772], [1.448, 5.419, 16.318], [1.446, 0.95, 16.317], [7.498, 0.949, 16.322], [7.499, 5.421, 16.324], [4.466, 1.011, 16.673], [4.46, 5.477, 16.673], [4.467, 7.684, 18.127], [4.468, 3.223, 18.129], [7.52, 7.67, 18.206], [7.522, 3.206, 18.181], [1.438, 7.672, 18.186], [1.444, 3.202, 18.18], [5.926, 5.459, 18.882], [5.933, 0.973, 18.872], [3.007, 5.446, 18.902], [3.016, 0.983, 18.896], [0.02, 5.442, 18.982], [0.018, 0.979, 18.978], [0.022, 7.687, 20.519], [0.011, 3.218, 20.496], [3.036, 7.688, 20.639], [3.036, 3.209, 20.67], [5.878, 7.679, 20.676], [5.909, 3.224, 20.619], [1.411, 5.391, 21.34], [1.409, 1.028, 21.32], [7.526, 5.451, 21.287], [7.519, 0.991, 21.279], [4.463, 5.436, 21.42], [4.514, 0.998, 21.42], [4.401, 7.705, 22.969], [4.481, 3.179, 22.934]]}, "structure_relaxed_in_r2scan": {"lattice_angstrom": [[8.936, 0.0, 0.0], [0.0, 8.936, 0.0], [1.46, 1.076, 37.827]], "species": ["Au", "Au", "Au", "Au", "Au", "Au", "Au", "V", "Au", "V", "Au", "V", "Au", "Au", "Au", "V", "Au", "Au", "Au", "Te", "Te", "Te", "Te", "Zn", "Zn", "Zn", "Zn", "Te", "Te", "Te", "Te", "Cd", "Cd", "Cd", "Cd", "Te", "Te", "Te", "Te", "Zn", "Zn", "Zn", "Zn", "Te", "Te", "Te", "Te", "Cd", "Cd", "Cd", "Cd", "Te", "Te", "Te", "Te", "Zn", "Zn", "Zn", "Zn", "Te", "Te", "Te", "Te", "Cd", "Cd", "Cd", "Cd", "Te", "Te", "Te", "Te", "Zn", "Zn", "Zn", "Zn", "Te", "Te", "Te", "Te", "Au", "Au", "Au", "Au", "Te", "Te", "V", "V", "V", "V", "Au", "Au", "Au", "Au", "Au", "Au", "Au", "Au", "V", "V", "V", "V", "Au", "Au", "Au", "Au", "Au", "Au", "Au", "Au", "V", "V", "V", "V", "Au", "Au", "Au", "Au", "Au", "Au", "Au", "Au", "V", "V", "V", "V"], "cartesian_positions_angstrom": [[8.936, 6.65, -14.879], [5.993, 6.659, -14.829], [5.978, 2.15, -14.672], [8.757, 2.133, -14.354], [1.639, 4.319, -14.208], [4.421, 4.37, -14.283], [1.649, 8.95, -14.168], [7.366, 4.544, -14.146], [4.454, -0.051, -14.122], [7.362, 8.791, -13.923], [4.111, 6.522, -12.58], [7.614, 6.424, -12.628], [1.425, 6.714, -12.455], [2.082, 2.074, -12.353], [6.782, 1.902, -11.928], [8.65, 8.885, -12.273], [8.796, 4.091, -12.005], [5.931, 4.511, -11.822], [6.01, 8.252, -11.551], [4.267, 2.365, -10.516], [8.791, 6.715, -10.136], [0.145, 1.972, -10.153], [4.133, 6.791, -9.92], [4.535, 0.259, -8.878], [4.473, 4.393, -8.783], [8.93, 4.32, -8.741], [8.992, 8.836, -8.481], [6.668, 8.959, -7.239], [6.694, 4.439, -7.283], [2.341, 0.018, -7.205], [2.219, 4.45, -7.26], [6.702, 6.702, -5.514], [6.702, 2.234, -5.514], [2.234, 6.702, -5.514], [2.234, 2.234, -5.514], [8.936, 6.702, -3.791], [0.0, 2.234, -3.791], [4.468, 6.702, -3.791], [4.468, 2.234, -3.791], [0.0, 0.0, -2.326], [0.0, 4.468, -2.326], [4.468, 0.0, -2.326], [4.468, 4.468, -2.326], [6.702, 8.936, -0.862], [6.702, 4.468, -0.862], [2.234, 0.0, -0.862], [2.234, 4.468, -0.862], [6.702, 6.702, 0.862], [6.702, 2.234, 0.862], [2.234, 6.702, 0.862], [2.234, 2.234, 0.862], [8.936, 6.702, 2.586], [0.0, 2.234, 2.586], [4.468, 6.702, 2.586], [4.468, 2.234, 2.586], [0.0, 0.0, 4.05], [0.0, 4.468, 4.05], [4.468, 0.0, 4.05], [4.468, 4.468, 4.05], [6.702, 8.936, 5.514], [6.702, 4.468, 5.514], [2.234, 0.0, 5.514], [2.234, 4.468, 5.514], [6.632, 6.701, 7.242], [6.633, 2.233, 7.242], [2.313, 6.701, 7.243], [2.312, 2.233, 7.243], [8.94, 6.727, 8.836], [8.94, 2.26, 8.837], [4.473, 6.667, 9.116], [4.473, 2.198, 9.116], [0.011, 4.494, 10.246], [8.941, 8.962, 10.244], [4.479, 4.423, 10.626], [4.475, 8.892, 10.626], [6.906, 4.501, 11.91], [2.046, 0.036, 11.909], [2.053, 4.503, 11.911], [6.903, 0.031, 11.912], [7.478, 6.729, 13.54], [7.476, 2.262, 13.536], [1.46, 2.263, 13.523], [1.458, 6.73, 13.523], [4.479, 1.591, 14.081], [4.485, 6.06, 14.083], [8.94, 0.021, 14.097], [0.005, 4.486, 14.1], [8.944, 7.64, 15.744], [0.008, 3.174, 15.74], [5.948, 3.224, 15.826], [5.954, 7.677, 15.833], [2.991, 7.692, 15.795], [2.991, 3.214, 15.805], [1.441, 5.406, 16.305], [1.432, 0.938, 16.306], [7.515, 0.934, 16.303], [7.527, 5.405, 16.314], [4.466, 0.972, 16.584], [4.438, 5.437, 16.586], [4.45, 7.642, 18.151], [4.464, 3.196, 18.177], [7.532, 7.654, 18.225], [7.52, 3.189, 18.201], [1.446, 7.662, 18.199], [1.454, 3.184, 18.207], [5.931, 5.443, 18.797], [5.937, 0.958, 18.792], [2.992, 5.42, 18.84], [3.018, 0.98, 18.833], [0.045, 5.414, 18.966], [0.036, 0.97, 18.959], [0.048, 7.687, 20.528], [0.018, 3.213, 20.507], [3.02, 7.682, 20.598], [3.036, 3.196, 20.71], [5.868, 7.665, 20.639], [5.946, 3.224, 20.616], [1.426, 5.377, 21.314], [1.426, 1.043, 21.28], [7.526, 5.45, 21.215], [7.501, 0.996, 21.206], [4.452, 5.407, 21.241], [4.532, 0.987, 21.269], [4.343, 7.77, 22.912], [4.579, 3.209, 22.935]]}}, {"contact_face": "(201)", "contact_strains_percent": [4.2, -6.1], "area_angstrom2": 59.9, "formula": "Au35Cd12Te27V16Zn12", "electron_barrier_eV": 0.61, "hole_barrier_eV": 0.86, "interface_energy_J_per_m2": 0.57, "k_mesh": [4, 4, 1], "largest_force_eV_per_angstrom": 0.081, "relaxation_settled": true, "thickest_mixed_layer_angstrom": 0.0, "contact_atoms": 51, "contact_atoms_over_3.6_angstrom_from_the_semiconductors": 38, "structure_from_the_learned_potential": {"lattice_angstrom": [[4.468, 4.468, 0.0], [-8.936, 4.468, 0.0], [0.994, -0.854, 41.885]], "species": ["Au", "Au", "V", "V", "Au", "Au", "Au", "Au", "V", "V", "Au", "Au", "Au", "Au", "Te", "Te", "Te", "Cd", "Cd", "Cd", "Te", "Te", "Te", "Zn", "Zn", "Zn", "Te", "Te", "Te", "Cd", "Cd", "Cd", "Te", "Te", "Te", "Zn", "Zn", "Zn", "Te", "Te", "Te", "Cd", "Cd", "Cd", "Te", "Te", "Te", "Zn", "Zn", "Zn", "Te", "Te", "Te", "Cd", "Cd", "Cd", "Te", "Te", "Te", "Zn", "Zn", "Zn", "Te", "Te", "Te", "Au", "Au", "Au", "V", "V", "Au", "Au", "Au", "Au", "V", "V", "Au", "Au", "Au", "Au", "V", "V", "Au", "Au", "Au", "Au", "V", "V", "Au", "Au", "Au", "Au", "V", "V", "Au", "Au", "Au", "Au", "V", "V", "Au", "Au"], "cartesian_positions_angstrom": [[-3.29, 8.341, -18.286], [-1.057, 3.877, -18.284], [-5.385, 6.582, -17.584], [-3.15, 2.086, -17.558], [-1.309, 6.545, -17.203], [0.903, 2.098, -17.189], [-3.384, 4.864, -16.795], [3.333, 4.853, -16.735], [-6.01, 4.798, -16.425], [0.726, 4.873, -16.266], [-3.706, 7.472, -15.631], [-1.297, 3.071, -15.617], [-4.248, 2.812, -15.048], [2.536, 2.658, -15.029], [-6.627, 4.364, -13.758], [-2.442, 4.456, -13.553], [1.469, 4.7, -13.561], [2.182, 2.279, -12.062], [-2.143, 2.32, -11.796], [-2.153, 6.68, -11.815], [-4.523, 6.724, -10.269], [0.082, 2.208, -10.148], [-4.43, 2.24, -10.103], [-4.495, 4.509, -8.714], [-4.473, 8.902, -8.71], [0.001, 4.456, -8.673], [-6.716, 4.467, -7.246], [2.242, 4.464, -7.238], [-2.255, 4.474, -7.253], [-2.234, 6.702, -5.514], [-6.702, 6.702, -5.514], [-2.234, 2.234, -5.514], [-4.468, 2.234, -3.791], [-4.468, 6.702, -3.791], [0.0, 2.234, -3.791], [-4.468, 4.468, -2.326], [0.0, 0.0, -2.326], [0.0, 4.468, -2.326], [-6.702, 4.468, -0.862], [2.234, 4.468, -0.862], [-2.234, 4.468, -0.862], [-2.234, 6.702, 0.862], [-6.702, 6.702, 0.862], [-2.234, 2.234, 0.862], [-4.468, 2.234, 2.586], [-4.468, 6.702, 2.586], [0.0, 2.234, 2.586], [-4.468, 4.468, 4.05], [0.0, 0.0, 4.05], [0.0, 4.468, 4.05], [-6.702, 4.468, 5.514], [2.234, 4.468, 5.514], [-2.234, 4.468, 5.514], [-2.247, 6.71, 7.218], [-6.71, 6.696, 7.24], [-2.174, 2.229, 7.226], [-4.455, 2.259, 8.896], [-4.467, 6.734, 8.978], [0.015, 2.175, 9.016], [-0.037, 4.507, 10.328], [-4.368, 4.478, 10.353], [4.428, 4.42, 10.549], [-6.597, 4.443, 11.861], [-2.182, 4.345, 11.849], [2.086, 4.495, 11.963], [1.342, 2.162, 13.288], [-1.833, 6.607, 13.343], [-1.588, 2.122, 13.669], [0.667, 4.463, 14.567], [-6.107, 4.502, 14.676], [-8.698, 4.674, 14.947], [-1.982, 4.536, 15.127], [-4.125, 2.79, 15.202], [2.797, 2.881, 15.534], [0.144, 2.862, 15.801], [-2.262, 7.338, 15.945], [-4.254, 5.51, 16.4], [-2.062, 1.172, 16.37], [-7.078, 5.267, 17.169], [-0.31, 5.24, 17.137], [-4.676, 7.953, 17.711], [-2.505, 3.519, 17.719], [1.615, 3.474, 18.225], [-5.12, 3.439, 18.168], [-0.502, 1.789, 18.587], [-2.745, 6.242, 18.648], [-3.096, 1.744, 19.051], [-5.345, 6.203, 19.102], [-0.762, 4.465, 19.748], [-7.45, 4.461, 19.78], [3.179, 4.14, 20.34], [-3.567, 4.116, 20.319], [1.038, 2.391, 21.014], [-1.205, 6.84, 21.032], [-1.586, 2.338, 21.412], [-3.83, 6.792, 21.435], [0.808, 5.138, 21.892], [-5.915, 5.157, 21.928], [-1.816, 5.089, 22.343], [-8.532, 5.097, 22.343], [-3.952, 3.351, 22.949], [2.75, 3.368, 22.991]]}, "structure_relaxed_in_r2scan": {"lattice_angstrom": [[4.468, 4.468, 0.0], [-8.936, 4.468, 0.0], [0.963, -0.893, 41.803]], "species": ["Au", "Au", "V", "V", "Au", "Au", "Au", "Au", "V", "V", "Au", "Au", "Au", "Au", "Te", "Te", "Te", "Cd", "Cd", "Cd", "Te", "Te", "Te", "Zn", "Zn", "Zn", "Te", "Te", "Te", "Cd", "Cd", "Cd", "Te", "Te", "Te", "Zn", "Zn", "Zn", "Te", "Te", "Te", "Cd", "Cd", "Cd", "Te", "Te", "Te", "Zn", "Zn", "Zn", "Te", "Te", "Te", "Cd", "Cd", "Cd", "Te", "Te", "Te", "Zn", "Zn", "Zn", "Te", "Te", "Te", "Au", "Au", "Au", "V", "V", "Au", "Au", "Au", "Au", "V", "V", "Au", "Au", "Au", "Au", "V", "V", "Au", "Au", "Au", "Au", "V", "V", "Au", "Au", "Au", "Au", "V", "V", "Au", "Au", "Au", "Au", "V", "V", "Au", "Au"], "cartesian_positions_angstrom": [[-3.285, 8.398, -18.271], [-1.046, 3.948, -18.265], [-5.431, 6.699, -17.583], [-3.17, 2.189, -17.575], [-1.338, 6.607, -17.205], [0.885, 2.155, -17.179], [-3.435, 4.982, -16.784], [3.29, 4.952, -16.755], [-6.051, 4.859, -16.362], [0.706, 4.96, -16.303], [-3.757, 7.604, -15.648], [-1.372, 3.169, -15.651], [-4.328, 2.892, -15.058], [2.532, 2.748, -15.042], [-6.647, 4.353, -13.746], [-2.475, 4.332, -13.484], [1.377, 4.706, -13.557], [2.196, 2.302, -12.11], [-2.087, 2.203, -11.759], [-2.12, 6.626, -11.852], [-4.496, 6.71, -10.292], [0.133, 2.193, -10.126], [-4.418, 2.219, -10.096], [-4.488, 4.505, -8.734], [-4.45, 8.873, -8.716], [0.003, 4.447, -8.665], [-6.697, 4.46, -7.239], [2.26, 4.461, -7.236], [-2.253, 4.468, -7.248], [-2.234, 6.702, -5.514], [-6.702, 6.702, -5.514], [-2.234, 2.234, -5.514], [-4.468, 2.234, -3.791], [-4.468, 6.702, -3.791], [0.0, 2.234, -3.791], [-4.468, 4.468, -2.326], [0.0, 0.0, -2.326], [0.0, 4.468, -2.326], [-6.702, 4.468, -0.862], [2.234, 4.468, -0.862], [-2.234, 4.468, -0.862], [-2.234, 6.702, 0.862], [-6.702, 6.702, 0.862], [-2.234, 2.234, 0.862], [-4.468, 2.234, 2.586], [-4.468, 6.702, 2.586], [0.0, 2.234, 2.586], [-4.468, 4.468, 4.05], [0.0, 0.0, 4.05], [0.0, 4.468, 4.05], [-6.702, 4.468, 5.514], [2.234, 4.468, 5.514], [-2.234, 4.468, 5.514], [-2.222, 6.708, 7.233], [-6.736, 6.694, 7.251], [-2.194, 2.229, 7.244], [-4.451, 2.257, 8.936], [-4.465, 6.702, 8.952], [-0.001, 2.174, 9.022], [-0.033, 4.499, 10.374], [-4.35, 4.495, 10.413], [4.421, 4.376, 10.517], [-6.616, 4.431, 11.845], [-2.164, 4.35, 11.912], [2.117, 4.483, 11.948], [1.366, 2.15, 13.242], [-1.828, 6.634, 13.361], [-1.521, 2.069, 13.73], [0.692, 4.43, 14.562], [-6.104, 4.535, 14.657], [-8.651, 4.706, 15.013], [-1.96, 4.56, 15.128], [-4.075, 2.811, 15.143], [2.842, 2.897, 15.486], [0.174, 2.921, 15.754], [-2.198, 7.34, 15.955], [-4.254, 5.523, 16.384], [-2.075, 1.172, 16.401], [-7.012, 5.293, 17.166], [-0.315, 5.324, 17.136], [-4.717, 7.987, 17.681], [-2.538, 3.56, 17.7], [1.608, 3.498, 18.21], [-5.122, 3.464, 18.214], [-0.507, 1.837, 18.575], [-2.781, 6.294, 18.622], [-3.092, 1.744, 19.053], [-5.376, 6.195, 19.112], [-0.809, 4.501, 19.698], [-7.516, 4.491, 19.734], [3.174, 4.163, 20.322], [-3.538, 4.128, 20.311], [1.013, 2.455, 20.929], [-1.248, 6.921, 20.962], [-1.592, 2.343, 21.39], [-3.844, 6.789, 21.398], [0.762, 5.198, 21.815], [-5.955, 5.199, 21.854], [-1.833, 5.081, 22.292], [-8.544, 5.103, 22.298], [-4.03, 3.398, 22.902], [2.674, 3.399, 22.913]]}}], "notes_on_the_results": {"notes": ["in cells 2, 3 and 4 the two interfaces together are rich in the semiconductor's anions, as the search could choose among a face's endings and add atoms; a real contact with fewer to draw on could have another barrier", "the chemical potentials given are in the middle of the range that the two crystals allow; the search could add or remove atoms at those, as if from a reservoir, and the interface energy includes what that gained; had the two crystals been their only source, with pure elements left over, the same cells would give about 1.0 J/m², or less if those elements reacted in turn"]}, "run_times": ["structure search with the learned potential PET-MAD, 7 runs (92 to 158 atoms): 604 to 1,203 s each on 16 vCPUs (AMD EPYC, Intel Xeon).", "r²SCAN relaxation in our DFT code, 4 runs (92 to 135 atoms): 212 to 404 s each on 16 vCPUs (AMD EPYC, Intel Xeon).", "r²SCAN single point in our DFT code (92 atoms): 945 s on 16 vCPUs (Intel Xeon).", "r²SCAN single point in our DFT code, 2 runs (125 to 135 atoms): 175 to 189 s each on 60 vCPUs (AMD EPYC, Intel Xeon).", "r²SCAN single point in our DFT code (102 atoms): 176 s on 16 vCPUs (AMD EPYC)."]}